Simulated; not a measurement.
{"series": "Ions by the loss of CO from M(CO)(NO), in the gas", "what_changes": "the central atom, M", "about": "These values are gathered from the members' own records, and the series may have further members that aren't given here. A pair of members is compared in the methods that have both. The methods disagree on it if two put it in opposite orders, each by more than any stated margin, and it's otherwise too close to tell if one is within that margin. Signs are counted likewise. A percentage is null where the mean size is within the margin. Agreement between methods doesn't show that they're right.", "quantities": [{"quantity": "the threshold at 0 K of dissociative ionisation, in eV", "methods_and_checks": ["A threshold is the least energy that an electron has to bring for the parts at rest, with no barrier or resonance calculated, and a negative one means that the step gives out energy. Single points in PySCF, in a triple-zeta basis with diffuse functions (quadruple zeta for CCSD(T)), on ωB97X-D3(BJ) structures, with a shared spin–orbit shift and, unless the value is vertical, zero-point energy. A member may never have been made. Each ion has the lowest form that any start reached. Other isomers weren't searched for, and may lie lower. The check that follows covers only the members that are marked as within it. On 16 measured thresholds of dissociative ionisation (of halomethanes, three hydrides and three carbonyls), ωB97M-V is off by a mean of 0.25 eV (2.1%), which passes the limit of 3% that was set beforehand, as do its trends."], "members": [{"member": "e⁻ + W(CO)(NO) → W(NO)⁺ + CO + 2 e⁻", "note": "The methods disagree on the spin of W(NO)⁺: the singlet is lower in B2GP-PLYP-D3(BJ), by up to 0.27 eV. The relaxed W(NO)⁺ is taken as the quintet in every method. ωB97M-V is 0.39 eV from CCSD(T) for this value, so the main value is unsure. Its own record has more doubts.", "ωB97M-V": 9.32, "PBE0-D3(BJ)": 9.84, "r²SCAN-D4": 10.11, "B2GP-PLYP-D3(BJ)": 9.93, "CCSD(T)": 9.7}, {"member": "e⁻ + Fe(CO)(NO) → Fe(NO)⁺ + CO + 2 e⁻", "note": "In ωB97M-V, Fe(CO)(NO) is a mixture of spins (⟨S²⟩ is 2.26, against 0.75 for a pure doublet), and no energy is corrected for that. In ωB97M-V, Fe(NO)⁺ is a mixture of spins (⟨S²⟩ is 2.98, against 2.00 for a pure triplet), and no energy is corrected for that.", "ωB97M-V": 8.47, "PBE0-D3(BJ)": 8.76, "r²SCAN-D4": 9.2, "B2GP-PLYP-D3(BJ)": 8.46, "CCSD(T)": 8.59}, {"member": "e⁻ + Co(CO)(NO) → Co(NO)⁺ + CO + 2 e⁻", "note": "ωB97M-V is 0.36 eV from CCSD(T) for this value, so the main value is unsure. In ωB97M-V, Co(CO)(NO) is a mixture of spins (⟨S²⟩ is 1.46, against 0.00 for a pure singlet), and no energy is corrected for that. Its own record has more doubts.", "ωB97M-V": 8.73, "PBE0-D3(BJ)": 9.17, "r²SCAN-D4": 9.71, "B2GP-PLYP-D3(BJ)": 8.94, "CCSD(T)": 9.09}, {"member": "e⁻ + Rh(CO)(NO) → Rh(NO)⁺ + CO + 2 e⁻", "note": "ωB97M-V is 0.57 eV from CCSD(T) for this value, so the main value is unsure. In the reference determinant of CCSD(T), Rh(NO)⁺ is a mixture of spins (⟨S²⟩ is 0.92, against 0.75 for a pure doublet), which makes CCSD(T) less sure.", "ωB97M-V": 9.46, "PBE0-D3(BJ)": 9.96, "r²SCAN-D4": 10.42, "B2GP-PLYP-D3(BJ)": 10.13, "CCSD(T)": 10.03}, {"member": "e⁻ + Ir(CO)(NO) → Ir(NO)⁺ + CO + 2 e⁻", "note": "ωB97M-V is 0.51 eV from CCSD(T) for this value, so the main value is unsure. The spin–orbit shift, which is only rough for a transition metal's ions, is 0.34 eV for this value. Its own record has more doubts.", "ωB97M-V": 10.23, "PBE0-D3(BJ)": 10.9, "r²SCAN-D4": 11.22, "B2GP-PLYP-D3(BJ)": 11.43, "CCSD(T)": 10.74}], "agreement": {"margin": 0.05, "all methods": {"on_each_member's_sign": {"agree": 5, "disagree": 0}, "on_each_pair's_order": {"agree": 10, "disagree": 0}}, "PBE0-D3(BJ) against ωB97M-V": {"on_each_member's_sign": {"agree": 5, "disagree": 0}, "on_each_pair's_order": {"agree": 10, "disagree": 0}, "mean_difference": 0.484, "mean_absolute_difference_as_percent_of_the_mean_size": 5.2, "mean_absolute_difference_in_changes_between_members_as_percent_of_their_mean_size": 19.8}, "r²SCAN-D4 against ωB97M-V": {"on_each_member's_sign": {"agree": 5, "disagree": 0}, "on_each_pair's_order": {"agree": 10, "disagree": 0}, "mean_difference": 0.89, "mean_absolute_difference_as_percent_of_the_mean_size": 9.6, "mean_absolute_difference_in_changes_between_members_as_percent_of_their_mean_size": 16.7}, "B2GP-PLYP-D3(BJ) against ωB97M-V": {"on_each_member's_sign": {"agree": 5, "disagree": 0}, "on_each_pair's_order": {"agree": 10, "disagree": 0}, "mean_difference": 0.536, "mean_absolute_difference_as_percent_of_the_mean_size": 5.8, "mean_absolute_difference_in_changes_between_members_as_percent_of_their_mean_size": 67.8}, "CCSD(T) against ωB97M-V": {"on_each_member's_sign": {"agree": 5, "disagree": 0}, "on_each_pair's_order": {"agree": 10, "disagree": 0}, "mean_difference": 0.388, "mean_absolute_difference_as_percent_of_the_mean_size": 4.2, "mean_absolute_difference_in_changes_between_members_as_percent_of_their_mean_size": 24.7}}}, {"quantity": "the threshold at 0 K of dissociative attachment, with the electron on what remains, in eV", "methods_and_checks": ["A threshold is the least energy that an electron has to bring for the parts at rest, with no barrier or resonance calculated, and a negative one means that the step gives out energy. Single points in PySCF, in a triple-zeta basis with diffuse functions (quadruple zeta for CCSD(T)), on ωB97X-D3(BJ) structures, with a shared spin–orbit shift and, unless the value is vertical, zero-point energy. A member may never have been made. Each ion has the lowest form that any start reached. Other isomers weren't searched for, and may lie lower. Thresholds of attachment aren't checked against measurements."], "members": [{"member": "e⁻ + W(CO)(NO) → W(NO)⁻ + CO", "note": "The methods disagree on the spin of W(NO)⁻: the singlet is lower in B2GP-PLYP-D3(BJ), by up to 0.29 eV. The relaxed W(NO)⁻ is taken as the triplet in every method. In the reference determinant of CCSD(T), W(CO)(NO) is a mixture of spins (⟨S²⟩ is 0.97, against 0.75 for a pure doublet), which makes CCSD(T) and B2GP-PLYP-D3(BJ) less sure. Its own record has more doubts.", "ωB97M-V": -0.36, "PBE0-D3(BJ)": 0.24, "r²SCAN-D4": 0.46, "B2GP-PLYP-D3(BJ)": 0.08, "CCSD(T)": -0.31}, {"member": "e⁻ + Fe(CO)(NO) → Fe(NO)⁻ + CO", "note": "In ωB97M-V, Fe(CO)(NO) is a mixture of spins (⟨S²⟩ is 2.26, against 0.75 for a pure doublet), and no energy is corrected for that. In ωB97M-V, Fe(NO)⁻ is a mixture of spins (⟨S²⟩ is 3.65, against 2.00 for a pure triplet), and no energy is corrected for that.", "ωB97M-V": -0.04, "PBE0-D3(BJ)": 0.29, "r²SCAN-D4": 0.74, "B2GP-PLYP-D3(BJ)": -0.12, "CCSD(T)": 0.1}, {"member": "e⁻ + Co(CO)(NO) → Co(NO)⁻ + CO", "note": "ωB97M-V is 0.41 eV from CCSD(T) for this value, so the main value is unsure. CCSD(T) is unsure, since its triples move it by 0.66 eV for this value. Its own record has more doubts.", "ωB97M-V": 0.31, "PBE0-D3(BJ)": 0.6, "r²SCAN-D4": 1.09, "B2GP-PLYP-D3(BJ)": 0.94, "CCSD(T)": 0.72}, {"member": "e⁻ + Rh(CO)(NO) → Rh(NO)⁻ + CO", "note": "In the reference determinant of B2GP-PLYP-D3(BJ), Rh(NO)⁻ is a mixture of spins (⟨S²⟩ is 1.03, against 0.75 for a pure doublet), which makes B2GP-PLYP-D3(BJ) less sure.", "ωB97M-V": 0.92, "PBE0-D3(BJ)": 1.11, "r²SCAN-D4": 1.27, "B2GP-PLYP-D3(BJ)": 1.42, "CCSD(T)": 0.89}, {"member": "e⁻ + Ir(CO)(NO) → Ir(NO)⁻ + CO", "ωB97M-V": 0.97, "PBE0-D3(BJ)": 1.25, "r²SCAN-D4": 1.37, "B2GP-PLYP-D3(BJ)": 1.28, "CCSD(T)": 0.84}], "agreement": {"margin": 0.05, "all methods": {"on_each_member's_sign": {"agree": 3, "disagree": 2}, "on_each_pair's_order": {"agree": 8, "disagree": 2}}, "PBE0-D3(BJ) against ωB97M-V": {"on_each_member's_sign": {"agree": 3, "disagree": 1, "too_close_to_tell": 1}, "on_each_pair's_order": {"agree": 8, "disagree": 0, "too_close_to_tell": 2}, "mean_difference": 0.338, "mean_absolute_difference_as_percent_of_the_mean_size": 65.0, "mean_absolute_difference_in_changes_between_members_as_percent_of_their_mean_size": 24.0}, "r²SCAN-D4 against ωB97M-V": {"on_each_member's_sign": {"agree": 3, "disagree": 1, "too_close_to_tell": 1}, "on_each_pair's_order": {"agree": 9, "disagree": 0, "too_close_to_tell": 1}, "mean_difference": 0.626, "mean_absolute_difference_as_percent_of_the_mean_size": 120.4, "mean_absolute_difference_in_changes_between_members_as_percent_of_their_mean_size": 36.5}, "B2GP-PLYP-D3(BJ) against ωB97M-V": {"on_each_member's_sign": {"agree": 3, "disagree": 1, "too_close_to_tell": 1}, "on_each_pair's_order": {"agree": 8, "disagree": 1, "too_close_to_tell": 1}, "mean_difference": 0.36, "mean_absolute_difference_as_percent_of_the_mean_size": 75.4, "mean_absolute_difference_in_changes_between_members_as_percent_of_their_mean_size": 44.5}, "CCSD(T) against ωB97M-V": {"on_each_member's_sign": {"agree": 4, "disagree": 0, "too_close_to_tell": 1}, "on_each_pair's_order": {"agree": 9, "disagree": 0, "too_close_to_tell": 1}, "mean_difference": 0.088, "mean_absolute_difference_as_percent_of_the_mean_size": 29.2, "mean_absolute_difference_in_changes_between_members_as_percent_of_their_mean_size": 34.5}}}]}